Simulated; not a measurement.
{"series": "Ions by the loss of NEtMe from Ta(NEtMe)ₙ, in the gas", "what_changes": "the number of NEtMe ligands, n", "about": "These values are gathered from the members' own records, and the series may have further members that aren't given here. A pair of members is compared in the methods that have both. The methods disagree on it if two put it in opposite orders, each by more than any stated margin, and it's otherwise too close to tell if one is within that margin. Signs are counted likewise. A percentage is null where the mean size is within the margin. Agreement between methods doesn't show that they're right.", "quantities": [{"quantity": "the threshold at 0 K of dissociative attachment, with the electron on what is lost, in eV", "methods_and_checks": ["A threshold is the least energy that an electron has to bring for the parts at rest, with no barrier or resonance calculated, and a negative one means that the step gives out energy. Single points in PySCF, in a triple-zeta basis with diffuse functions (quadruple zeta for CCSD(T)), on ωB97X-D3(BJ) structures, with a shared spin–orbit shift and, unless the value is vertical, zero-point energy. A member may never have been made. Each ion has the lowest form that any start reached. Other isomers weren't searched for, and may lie lower. Thresholds of attachment aren't checked against measurements."], "members": [{"member": "e⁻ + Ta(NEtMe) → Ta + NEtMe⁻", "note": "In the reference determinant of B2GP-PLYP-D3(BJ), Ta(NEtMe) is a mixture of spins (⟨S²⟩ is 2.19, against 2.00 for a pure triplet), which makes B2GP-PLYP-D3(BJ) less sure. One determinant may give only part of the spin–orbit lowering of the free Ta, so thresholds that produce it may be too high.", "ωB97M-V": 2.8, "PBE0-D3(BJ)": 3.04, "r²SCAN-D4": 3.16, "B2GP-PLYP-D3(BJ)": 3.01, "CCSD(T)": 2.91}, {"member": "e⁻ + Ta(NEtMe)2 → Ta(NEtMe) + NEtMe⁻", "note": "In the reference determinant of B2GP-PLYP-D3(BJ), Ta(NEtMe) is a mixture of spins (⟨S²⟩ is 2.19, against 2.00 for a pure triplet), which makes B2GP-PLYP-D3(BJ) less sure.", "ωB97M-V": 3.35, "PBE0-D3(BJ)": 3.4, "r²SCAN-D4": 3.35, "B2GP-PLYP-D3(BJ)": 3.55}, {"member": "e⁻ + Ta(NEtMe)3 → Ta(NEtMe)2 + NEtMe⁻", "ωB97M-V": 3.05, "PBE0-D3(BJ)": 3.04, "r²SCAN-D4": 2.93, "B2GP-PLYP-D3(BJ)": 3.21}], "agreement": {"margin": 0.05, "all methods": {"on_each_member's_sign": {"agree": 3, "disagree": 0}, "on_each_pair's_order": {"agree": 2, "disagree": 1}}, "PBE0-D3(BJ) against ωB97M-V": {"on_each_member's_sign": {"agree": 3, "disagree": 0}, "on_each_pair's_order": {"agree": 2, "disagree": 0, "too_close_to_tell": 1}, "mean_difference": 0.0933, "mean_absolute_difference_as_percent_of_the_mean_size": 3.3, "mean_absolute_difference_in_changes_between_members_as_percent_of_their_mean_size": 45.5}, "r²SCAN-D4 against ωB97M-V": {"on_each_member's_sign": {"agree": 3, "disagree": 0}, "on_each_pair's_order": {"agree": 2, "disagree": 1}, "mean_difference": 0.08, "mean_absolute_difference_as_percent_of_the_mean_size": 5.2, "mean_absolute_difference_in_changes_between_members_as_percent_of_their_mean_size": 87.3}, "B2GP-PLYP-D3(BJ) against ωB97M-V": {"on_each_member's_sign": {"agree": 3, "disagree": 0}, "on_each_pair's_order": {"agree": 3, "disagree": 0}, "mean_difference": 0.19, "mean_absolute_difference_as_percent_of_the_mean_size": 6.2, "mean_absolute_difference_in_changes_between_members_as_percent_of_their_mean_size": 9.1}}}, {"quantity": "the threshold at 0 K of dissociative ionisation, in eV", "methods_and_checks": ["A threshold is the least energy that an electron has to bring for the parts at rest, with no barrier or resonance calculated, and a negative one means that the step gives out energy. Single points in PySCF, in a triple-zeta basis with diffuse functions (quadruple zeta for CCSD(T)), on ωB97X-D3(BJ) structures, with a shared spin–orbit shift and, unless the value is vertical, zero-point energy. A member may never have been made. Each ion has the lowest form that any start reached. Other isomers weren't searched for, and may lie lower. The check that follows covers only the members that are marked as within it. On 16 measured thresholds of dissociative ionisation (of halomethanes, three hydrides and three carbonyls), ωB97M-V is off by a mean of 0.25 eV (2.1%), which passes the limit of 3% that was set beforehand, as do its trends."], "members": [{"member": "e⁻ + Ta(NEtMe) → Ta⁺ + NEtMe + 2 e⁻", "note": "In the reference determinant of B2GP-PLYP-D3(BJ), Ta(NEtMe) is a mixture of spins (⟨S²⟩ is 2.19, against 2.00 for a pure triplet), which makes B2GP-PLYP-D3(BJ) less sure. One determinant may give only part of the spin–orbit lowering of the free Ta⁺, so thresholds that produce it may be too high.", "ωB97M-V": 11.08, "PBE0-D3(BJ)": 10.93, "r²SCAN-D4": 10.92, "B2GP-PLYP-D3(BJ)": 11.2, "CCSD(T)": 11.17}, {"member": "e⁻ + Ta(NEtMe)2 → Ta(NEtMe)⁺ (rearranged) + NEtMe + 2 e⁻", "note": "Ta(NEtMe)⁺ has 1 new Ta–C contact at a bonding distance (2.58 Å) and 1 new Ta–H contact at a bonding distance (2.28 Å). So this value isn't comparable with an intact ion's. The doublet of Ta(NEtMe)⁺ lies too close to its quartet to be sure of its spin.", "ωB97M-V": 10.47, "PBE0-D3(BJ)": 10.12, "r²SCAN-D4": 10.1, "B2GP-PLYP-D3(BJ)": 10.52}, {"member": "e⁻ + Ta(NEtMe)3 → Ta(NEtMe)2⁺ (rearranged) + NEtMe + 2 e⁻", "note": "Ta(NEtMe)2⁺ has 2 new Ta–C contacts at a bonding distance (2.67 Å). So this value isn't comparable with an intact ion's. The singlet of Ta(NEtMe)2⁺ lies too close to its triplet to be sure of its spin.", "ωB97M-V": 9.18, "PBE0-D3(BJ)": 8.86, "r²SCAN-D4": 8.77, "B2GP-PLYP-D3(BJ)": 9.25}], "agreement": {"margin": 0.05, "all methods": {"on_each_member's_sign": {"agree": 3, "disagree": 0}, "on_each_pair's_order": {"agree": 3, "disagree": 0}}, "PBE0-D3(BJ) against ωB97M-V": {"on_each_member's_sign": {"agree": 3, "disagree": 0}, "on_each_pair's_order": {"agree": 3, "disagree": 0}, "mean_difference": -0.273, "mean_absolute_difference_as_percent_of_the_mean_size": 2.7, "mean_absolute_difference_in_changes_between_members_as_percent_of_their_mean_size": 10.5}, "r²SCAN-D4 against ωB97M-V": {"on_each_member's_sign": {"agree": 3, "disagree": 0}, "on_each_pair's_order": {"agree": 3, "disagree": 0}, "mean_difference": -0.313, "mean_absolute_difference_as_percent_of_the_mean_size": 3.1, "mean_absolute_difference_in_changes_between_members_as_percent_of_their_mean_size": 13.2}, "B2GP-PLYP-D3(BJ) against ωB97M-V": {"on_each_member's_sign": {"agree": 3, "disagree": 0}, "on_each_pair's_order": {"agree": 3, "disagree": 0}, "mean_difference": 0.08, "mean_absolute_difference_as_percent_of_the_mean_size": 0.8, "mean_absolute_difference_in_changes_between_members_as_percent_of_their_mean_size": 3.7}}}, {"quantity": "the threshold at 0 K of dissociative attachment, with the electron on what remains, in eV", "methods_and_checks": ["A threshold is the least energy that an electron has to bring for the parts at rest, with no barrier or resonance calculated, and a negative one means that the step gives out energy. Single points in PySCF, in a triple-zeta basis with diffuse functions (quadruple zeta for CCSD(T)), on ωB97X-D3(BJ) structures, with a shared spin–orbit shift and, unless the value is vertical, zero-point energy. A member may never have been made. Each ion has the lowest form that any start reached. Other isomers weren't searched for, and may lie lower. Thresholds of attachment aren't checked against measurements."], "members": [{"member": "e⁻ + Ta(NEtMe) → Ta⁻ + NEtMe", "note": "In the reference determinant of B2GP-PLYP-D3(BJ), Ta(NEtMe) is a mixture of spins (⟨S²⟩ is 2.19, against 2.00 for a pure triplet), which makes B2GP-PLYP-D3(BJ) less sure. One determinant may give only part of the spin–orbit lowering of the free Ta⁻, so thresholds that produce it may be too high.", "ωB97M-V": 3.59, "PBE0-D3(BJ)": 3.39, "r²SCAN-D4": 3.44, "B2GP-PLYP-D3(BJ)": 3.79, "CCSD(T)": 3.56}, {"member": "e⁻ + Ta(NEtMe)2 → Ta(NEtMe)⁻ + NEtMe", "ωB97M-V": 3.75, "PBE0-D3(BJ)": 3.62, "r²SCAN-D4": 3.63, "B2GP-PLYP-D3(BJ)": 4.03}, {"member": "e⁻ + Ta(NEtMe)3 → Ta(NEtMe)2⁻ + NEtMe", "note": "The methods disagree on the spin of Ta(NEtMe)2⁻: the singlet is lower in r²SCAN-D4, by up to 0.02 eV. The relaxed Ta(NEtMe)2⁻ is taken as the triplet in every method. In the reference determinant of B2GP-PLYP-D3(BJ), Ta(NEtMe)2⁻ is a mixture of spins (⟨S²⟩ is 2.36, against 2.00 for a pure triplet), which makes B2GP-PLYP-D3(BJ) less sure.", "ωB97M-V": 3.54, "PBE0-D3(BJ)": 3.44, "r²SCAN-D4": 3.41, "B2GP-PLYP-D3(BJ)": 3.89}], "agreement": {"margin": 0.05, "all methods": {"on_each_member's_sign": {"agree": 3, "disagree": 0}, "on_each_pair's_order": {"agree": 2, "disagree": 0, "too_close_to_tell": 1}}, "PBE0-D3(BJ) against ωB97M-V": {"on_each_member's_sign": {"agree": 3, "disagree": 0}, "on_each_pair's_order": {"agree": 2, "disagree": 0, "too_close_to_tell": 1}, "mean_difference": -0.143, "mean_absolute_difference_as_percent_of_the_mean_size": 4.0, "mean_absolute_difference_in_changes_between_members_as_percent_of_their_mean_size": 47.6}, "r²SCAN-D4 against ωB97M-V": {"on_each_member's_sign": {"agree": 3, "disagree": 0}, "on_each_pair's_order": {"agree": 2, "disagree": 0, "too_close_to_tell": 1}, "mean_difference": -0.133, "mean_absolute_difference_as_percent_of_the_mean_size": 3.7, "mean_absolute_difference_in_changes_between_members_as_percent_of_their_mean_size": 14.3}, "B2GP-PLYP-D3(BJ) against ωB97M-V": {"on_each_member's_sign": {"agree": 3, "disagree": 0}, "on_each_pair's_order": {"agree": 2, "disagree": 0, "too_close_to_tell": 1}, "mean_difference": 0.277, "mean_absolute_difference_as_percent_of_the_mean_size": 7.6, "mean_absolute_difference_in_changes_between_members_as_percent_of_their_mean_size": 71.4}}}]}